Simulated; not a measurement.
{"formula": "C14H8Cl4N2OS", "space_group": "P-1", "property": "spin–orbit splittings at the band edges", "method": {"name": "r²SCAN with spin–orbit coupling", "program": "dft", "known_error": "In our tests on 11 semiconductors with no atom heavier than tellurium, r²SCAN's split-off energies were typically 5% under the measured ones (in Carrier and Wei, arXiv:cond-mat/0403409), while its gaps are usually too narrow, and its spin splittings have had only one test against measurement (Sakano et al., arXiv:1205.3005)."}, "notes": ["The bands, and so the gap, were made self-consistent with spin–orbit coupling, with no atom moved.", "The crystal has an inversion, which with time reversal keeps every level twofold, so no band's spins are split.", "Coordinates of k are in the reciprocal axes of the conventional cell.", "The remaining notes are on the crystal's structure and ground state.", "In a crystal of molecules, the gap in r²SCAN+rVV10 was typically 35 to 45% narrower than by G₀W₀ in our tests."], "structure": {"cell": {"a": 6.906, "b": 10.769, "c": 10.792, "alpha": 99.6, "beta": 95.39, "gamma": 106.91}, "sites": [["C", "2i", 0.0081, 0.2537, 0.107], ["C", "2i", 0.0112, 0.0228, 0.3404], ["C", "2i", 0.0233, 0.3862, 0.151], ["C", "2i", 0.0321, 0.8665, 0.5988], ["C", "2i", 0.1202, 0.2363, 0.4828], ["C", "2i", 0.1465, 0.5737, 0.8807], ["C", "2i", 0.1715, 0.8369, 0.9615], ["C", "2i", 0.2082, 0.0134, 0.3644], ["C", "2i", 0.2169, 0.4821, 0.2278], ["C", "2i", 0.3176, 0.2285, 0.5021], ["C", "2i", 0.3275, 0.662, 0.9501], ["C", "2i", 0.3388, 0.7938, 0.9885], ["C", "2i", 0.3466, 0.6042, 0.4505], ["C", "2i", 0.3608, 0.1161, 0.4446], ["H", "2i", 0.0643, 0.4716, 0.3825], ["H", "2i", 0.0863, 0.3231, 0.5295], ["H", "2i", 0.1842, 0.8584, 0.6185], ["H", "2i", 0.1778, 0.9388, 0.9943], ["H", "2i", 0.4555, 0.6269, 0.9726], ["H", "2i", 0.4794, 0.8641, 0.0425], ["H", "2i", 0.4552, 0.3659, 0.6748], ["H", "2i", 0.5132, 0.1087, 0.4623], ["O", "2i", 0.3713, 0.5256, 0.1818], ["N", "2i", 0.202, 0.5142, 0.3546], ["N", "2i", 0.4752, 0.3327, 0.5839], ["S", "2i", 0.2913, 0.6238, 0.599], ["Cl", "2i", 0.1279, 0.4082, 0.8347], ["Cl", "2i", 0.1764, 0.0989, 0.7679], ["Cl", "2i", 0.2196, 0.2025, 0.1384], ["Cl", "2i", 0.2673, 0.8759, 0.2945]], "relaxed_in": "r²SCAN+rVV10", "starting_structure": "a measured one from the Crystallography Open Database"}, "values": {"r²SCAN_gap_without_the_coupling_eV": 3.01, "r²SCAN_gap_with_the_coupling_eV": 3.01, "valence_top_at": "zone-boundary point k = (0.5, 0, −0.5)", "conduction_bottom_at": "near k = (−0.04, 0.17, 0.25)", "valence_spin_splitting_meV": 0, "valence_spin_splitting_coefficient_α_eV_Å": 0, "conduction_spin_splitting_meV": 0, "conduction_spin_splitting_coefficient_α_eV_Å": 0}, "ground_state": {"method": "r²SCAN+rVV10", "program": "dft", "energy_above_hull_meV_per_atom": 272, "magnetic_order": "none"}, "notes_on_the_results": {"notes": ["Without the coupling, the valence edge at the zone-boundary point k = (0.5, 0, −0.5) has three levels within 244 meV. With it, the second pair of levels there lies 219 meV lower than the first, and the third 246 meV lower. The closest fit to one threefold level has a split-off energy of 14 meV. That doesn't count as a value, since unrelated levels can fit so small an energy by chance.", "Without the coupling, the conduction edge isn't a threefold level that lies clear of the other bands, so it gets no split-off energy.", "The remaining notes are on the crystal's structure and ground state.", "Its volume ends 5% smaller than in the measured structure from which it began. The calculation leaves out thermal and zero-point expansion."]}, "run_times": {"this_property": ["r²SCAN single point, 2 runs (60 atoms): 16 s (18 k-points) and 49 s (60 k-points) on 16 vCPUs (Intel Xeon).", "r²SCAN single point with band energies, 2 runs (60 atoms, 18 k-points): 34 s (bands at 84 k-points) and 41 s (bands at 46 k-points) on 16 vCPUs (Intel Xeon).", "r²SCAN+SOC single point with band energies (60 atoms, 18 k-points, with a search for the band edges over many further k-points): 60 s on 16 vCPUs (Intel Xeon).", "Together these used 53 vCPU-minutes."]}}